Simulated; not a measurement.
{"material": "amorphous SiO₂/largely crystalline HfO₂ with an oxide layer of Tm, at 3.6×10¹⁴ cations/cm²", "family": "thinner and thicker dipole layers between amorphous silica and largely crystalline hafnia", "design": {"dopant": "Tm", "codopant": null, "share": 50, "cations": 4}, "added_cations_1e14_per_cm2": {"Tm": 3.63}, "method": "Learned potentials made this structure. NEP89 quenched the two films, and PET-MAD relaxed them, and then, with every mass set to 25 u, melted the middle of the stack at 5000 K, held it at 3200 K for 4.5 ps, cooled it to 1400 K in 9 ps and then to 100 K, and relaxed it. r²SCAN in our DFT code at 500 eV (PAW, Γ point, dipole correction) then relaxed it for up to 12 steps, towards 0.12 eV/Å. Atoms tagged 0 stayed where the potentials put them, and those tagged 2 moved as one body. The undoped stacks' and crystalline oxides' values were calculated beforehand in our DFT code, with the same PAW files. A threshold shift is the vacuum step of a blank, which is the same stack with a layer of HfO₂, less this stack's. The learned potential is poor for open 4f shells, so it melted Lu in place of Tm, and only the DFT relaxation tells the two apart. There Tm is trivalent, with its 4f electrons held in the core, so their levels are left out of the gap. The blank's layer has as many cations as this one. What HSE06 adds to the blank is taken from a blank with eight. No cell was tested for whether bonds still join the silica to the hafnia.", "check_against_measurements": "At this dose the method failed its check. With La, Al and Y, mean shifts from the blank were 0.165 V off, where predicting no shift gives 0.166, though the three came out in the measured order. From the stack with no layer, which wasn't the check's zero, they were 0.05 V off. The measured values were interpolated or scaled from other doses, and the other elements and quantities are unchecked at this one. No measured shift was compared for Tm.", "limits": "There is no silicon channel, gate metal or fixed charge, and the layer was put at the interface by hand. The potentials have no explicit long-range electrostatics. PET-MAD's energies favour large dipoles more than r²SCAN's do, so it probably exaggerates differences between layers. The slab's free faces can set its gap. The melt's height is fixed by an assumed volume for each oxide, which the added thickness mostly repeats.", "note": "This is one small glass. Its step scatters from glass to glass by 0.6 to 1.2 V, depending on the layer, so only the mean of many is a prediction. A state's shares are as our DFT code divides it among the atoms, and another division would give other shares.", "caution": "Some of these results are doubtful; see the notes after them.", "zero_of_the_shifts": "The blank only adds HfO₂ to HfO₂, which should shift nothing, yet its vacuum step lies 0.21 ± 0.05 V from that of the stack with no layer, for an unknown cause. So the zero of these shifts is unsure by about that much, and those from the blank were mostly more negative than the measured ones. This layer's mean shift is negative from the blank and positive from the stack with no layer, so the calculation doesn't show which way it moves a threshold.", "threshold_shift_of_all_cells_V": {"mean": -0.012, "standard_error": 0.068, "cells": 128, "mean_from_the_stack_with_no_layer": 0.201}, "r2SCAN": {"vacuum_step_hafnia_less_silica_eV": -1.666, "slab_gap_eV": 4.189, "highest_filled_state_shares": {"Si": 0.03, "O": 0.95, "Hf": 0.01, "Tm": 0.02}, "lowest_empty_state_shares": {"Si": 0.01, "O": 0.52, "Hf": 0.44, "Tm": 0.03}, "threshold_shift_V": 1.0, "largest_force_left_eV_per_angstrom": 0.096, "dopants": {"Tm": {"effective_coordination_number": 5.14, "oxygen_bond_angstrom": 2.218, "share_of_its_oxygens_on_Si": 0.67, "share_of_its_oxygens_on_Hf": 0.71}}, "Si_O_Si_bridges": 41, "oxygens_on_one_Si": 14, "O_O_bonds": 0}, "structure_from_the_learned_potentials": {"cell_angstrom": [10.5, 10.5, 28.0], "elements": "Si O Si O O O O O O Si O O Si O O O Si O O O Si O O O Si O O O O O Si O Si Si Si Si Si Si O O O O O Si Si O O O Si O O Si O Si Si O O Si O Si O O O O Si O O O O O Si O O O O Hf O O O O Hf O O Hf O Hf Hf O O O O O Hf O Hf O Hf O Hf Hf Hf O Hf O Hf O Hf O Hf O O Hf O O Hf O Hf O O O O O O Hf Hf Hf Hf O O O O Hf O O O O O O O O O Hf O O O O O Tm O Tm Tm Tm O O", "tags": "1101011001111011100000001111101011110001110010010010100110011011100100011222211212221212111121121112121222112221121122111211122112222222111122121111111111", "positions_angstrom": [[5.06, 3.493, 14.276], [8.358, 3.616, 10.744], [9.562, 9.841, 6.624], [1.349, 7.794, 10.436], [8.583, 8.67, 6.015], [10.454, 1.174, 14.339], [1.267, 5.183, 16.565], [3.155, 3.699, 8.179], [9.185, 4.072, 5.919], [0.263, 4.503, 15.418], [2.283, 0.223, 10.179], [8.312, 10.367, 14.366], [7.801, 7.306, 9.662], [2.905, 9.26, 7.911], [4.664, 10.45, 9.496], [5.916, 4.042, 10.142], [3.297, 9.664, 9.437], [1.441, 1.63, 7.614], [7.373, 2.01, 6.098], [2.531, 6.176, 7.629], [7.741, 3.559, 6.55], [5.068, 5.57, 7.908], [2.299, 7.861, 5.688], [6.284, 1.317, 8.37], [2.816, 7.101, 10.784], [1.399, 2.745, 9.915], [9.228, 7.997, 10.046], [5.191, 3.515, 12.66], [9.664, 1.327, 11.268], [8.574, 0.166, 7.64], [7.098, 7.045, 12.713], [7.752, 3.458, 8.205], [6.112, 0.508, 9.772], [7.452, 4.228, 9.579], [5.256, 2.939, 11.145], [9.085, 2.692, 11.848], [7.122, 0.737, 7.113], [2.515, 6.272, 6.011], [0.587, 4.054, 7.634], [10.084, 8.921, 12.326], [6.562, 3.419, 14.95], [3.269, 5.733, 9.988], [2.121, 0.061, 5.71], [1.067, 1.28, 6.045], [9.877, 5.403, 12.896], [4.037, 5.784, 5.534], [10.129, 0.573, 5.711], [3.723, 8.321, 10.244], [3.575, 5.255, 8.463], [0.416, 9.106, 7.135], [2.647, 7.47, 15.757], [7.108, 8.424, 6.714], [4.101, 1.185, 18.919], [5.492, 5.781, 6.348], [1.964, 9.177, 6.585], [8.38, 6.043, 13.26], [7.187, 9.941, 10.257], [1.657, 3.068, 8.351], [7.347, 8.009, 8.274], [2.355, 1.745, 10.786], [10.355, 6.28, 11.674], [6.373, 9.893, 6.555], [6.98, 7.152, 11.102], [3.812, 2.468, 10.642], [10.407, 7.8, 11.129], [0.985, 2.749, 5.336], [1.237, 5.369, 5.463], [7.908, 5.742, 9.273], [6.233, 7.219, 6.082], [6.572, 4.59, 6.022], [0.334, 4.105, 6.033], [6.005, 6.335, 13.654], [2.969, 6.82, 12.345], [2.312, 8.119, 20.843], [0.549, 3.186, 22.658], [4.061, 7.006, 21.13], [5.806, 5.599, 20.644], [7.208, 8.583, 13.229], [4.85, 9.514, 17.209], [7.565, 0.379, 22.595], [5.955, 0.69, 18.115], [4.057, 3.19, 22.657], [0.555, 0.377, 22.601], [4.055, 1.755, 21.132], [8.048, 2.102, 12.993], [0.561, 7.003, 21.137], [9.118, 5.73, 18.446], [7.553, 3.189, 22.654], [7.109, 4.96, 17.459], [4.281, 4.813, 14.959], [3.94, 2.378, 14.742], [10.425, 8.625, 15.828], [9.303, 4.338, 22.231], [9.426, 6.288, 16.565], [6.563, 9.391, 15.077], [2.299, 0.342, 20.647], [10.375, 9.701, 14.246], [7.076, 9.685, 18.553], [8.21, 1.903, 15.036], [2.303, 4.338, 22.232], [2.296, 0.417, 18.472], [5.805, 2.87, 20.837], [1.951, 1.541, 14.285], [4.053, 5.63, 22.598], [0.551, 1.752, 21.129], [4.067, 8.438, 22.658], [6.168, 8.049, 18.035], [0.283, 6.888, 18.813], [5.806, 4.34, 22.226], [7.56, 8.438, 22.656], [5.811, 8.122, 20.835], [3.163, 9.401, 15.94], [0.705, 1.507, 18.963], [9.304, 5.598, 20.651], [0.873, 7.278, 16.916], [6.856, 7.747, 16.17], [9.314, 9.591, 22.227], [9.314, 8.12, 20.843], [6.562, 0.776, 16.05], [9.68, 3.884, 18.246], [9.185, 1.377, 16.681], [0.566, 8.435, 22.664], [9.226, 3.881, 15.359], [5.581, 4.961, 18.688], [9.324, 2.025, 18.442], [7.556, 1.754, 21.125], [5.814, 9.588, 22.227], [4.25, 3.791, 18.027], [6.159, 1.572, 11.048], [5.808, 0.346, 20.644], [7.552, 5.631, 22.604], [7.561, 7.006, 21.131], [4.058, 0.379, 22.6], [2.302, 2.866, 20.846], [9.309, 0.345, 20.64], [2.297, 5.594, 20.648], [1.947, 9.974, 14.339], [7.359, 1.939, 18.95], [4.701, 6.73, 18.578], [2.016, 9.082, 17.717], [0.555, 5.627, 22.608], [2.312, 9.588, 22.232], [7.516, 6.893, 19.054], [9.303, 2.873, 20.838], [1.308, 3.282, 15.092], [2.551, 0.95, 16.513], [4.666, 8.961, 14.566], [7.603, 5.45, 15.442], [9.998, 3.827, 12.602], [3.962, 6.822, 14.094], [3.035, 3.762, 16.372], [8.244, 10.446, 11.951], [2.045, 1.739, 12.362], [0.292, 5.634, 14.217]]}, "structure_after_r2SCAN": {"cell_angstrom": [10.5, 10.5, 28.0], "elements": "Si O Si O O O O O O Si O O Si O O O Si O O O Si O O O Si O O O O O Si O Si Si Si Si Si Si O O O O O Si Si O O O Si O O Si O Si Si O O Si O Si O O O O Si O O O O O Si O O O O Hf O O O O Hf O O Hf O Hf Hf O O O O O Hf O Hf O Hf O Hf Hf Hf O Hf O Hf O Hf O Hf O O Hf O O Hf O Hf O O O O O O Hf Hf Hf Hf O O O O Hf O O O O O O O O O Hf O O O O O Tm O Tm Tm Tm O O", "tags": "1101011001111011100000001111101011110001110010010010100110011011100100011222211212221212111121121112121222112221121122111211122112222222111122121111111111", "positions_angstrom": [[5.067, 3.368, 14.239], [8.359, 3.584, 10.73], [9.562, 9.841, 6.624], [1.35, 7.747, 10.328], [8.583, 8.67, 6.015], [10.479, 1.035, 14.267], [1.287, 5.043, 16.502], [3.155, 3.699, 8.179], [9.185, 4.072, 5.919], [0.269, 4.366, 15.356], [2.273, 0.212, 10.165], [8.349, 10.232, 14.273], [7.793, 7.268, 9.636], [2.905, 9.26, 7.911], [4.662, 10.444, 9.474], [5.921, 4.054, 10.141], [3.296, 9.663, 9.431], [1.441, 1.63, 7.614], [7.373, 2.01, 6.098], [2.531, 6.176, 7.629], [7.741, 3.559, 6.55], [5.068, 5.57, 7.908], [2.299, 7.861, 5.688], [6.284, 1.317, 8.37], [2.814, 7.093, 10.747], [1.391, 2.751, 9.916], [9.203, 7.966, 10.079], [5.147, 3.479, 12.628], [9.704, 1.256, 11.115], [8.574, 0.166, 7.64], [7.144, 6.885, 12.637], [7.752, 3.458, 8.205], [6.103, 0.502, 9.767], [7.458, 4.217, 9.575], [5.244, 2.927, 11.108], [9.133, 2.601, 11.746], [7.122, 0.737, 7.113], [2.515, 6.272, 6.011], [0.587, 4.054, 7.634], [10.164, 8.807, 12.298], [6.582, 3.246, 14.858], [3.292, 5.723, 9.986], [2.121, 0.061, 5.71], [1.067, 1.28, 6.045], [9.951, 5.27, 12.801], [4.037, 5.784, 5.534], [10.129, 0.573, 5.711], [3.724, 8.324, 10.248], [3.575, 5.255, 8.463], [0.416, 9.106, 7.135], [2.648, 7.312, 15.638], [7.108, 8.424, 6.714], [4.122, 0.943, 18.836], [5.492, 5.781, 6.348], [1.964, 9.177, 6.585], [8.435, 5.884, 13.14], [7.16, 9.916, 10.245], [1.657, 3.068, 8.351], [7.347, 8.009, 8.274], [2.354, 1.736, 10.762], [10.432, 6.179, 11.599], [6.373, 9.893, 6.555], [6.938, 7.066, 11.044], [3.805, 2.458, 10.594], [10.442, 7.709, 11.082], [0.985, 2.749, 5.336], [1.237, 5.369, 5.463], [7.953, 5.715, 9.24], [6.233, 7.219, 6.082], [6.572, 4.59, 6.022], [0.334, 4.105, 6.033], [6.056, 6.166, 13.572], [2.911, 6.82, 12.312], [2.325, 7.834, 20.736], [0.562, 2.9, 22.551], [4.074, 6.72, 21.022], [5.82, 5.313, 20.537], [7.305, 8.399, 13.19], [4.86, 9.281, 17.15], [7.578, 0.093, 22.488], [5.972, 0.453, 18.008], [4.07, 2.904, 22.549], [0.569, 0.091, 22.493], [4.068, 1.469, 21.024], [8.132, 1.968, 12.899], [0.574, 6.717, 21.029], [9.163, 5.511, 18.334], [7.566, 2.903, 22.547], [7.171, 4.719, 17.341], [4.341, 4.69, 14.972], [3.947, 2.259, 14.699], [10.408, 8.497, 15.8], [9.317, 4.053, 22.124], [9.461, 6.095, 16.457], [6.623, 9.193, 14.989], [2.313, 0.057, 20.539], [10.41, 9.558, 14.214], [7.11, 9.449, 18.435], [8.24, 1.751, 14.934], [2.316, 4.052, 22.124], [2.314, 0.199, 18.379], [5.818, 2.584, 20.729], [1.965, 1.406, 14.241], [4.067, 5.344, 22.49], [0.564, 1.466, 21.022], [4.08, 8.152, 22.551], [6.187, 7.82, 17.936], [0.313, 6.67, 18.724], [5.819, 4.054, 22.118], [7.574, 8.153, 22.548], [5.825, 7.837, 20.727], [3.193, 9.229, 15.839], [0.711, 1.26, 18.868], [9.317, 5.313, 20.543], [0.897, 7.131, 16.833], [6.876, 7.521, 16.071], [9.327, 9.305, 22.12], [9.328, 7.834, 20.735], [6.568, 0.56, 15.958], [9.71, 3.658, 18.14], [9.192, 1.206, 16.579], [0.579, 8.15, 22.556], [9.244, 3.73, 15.251], [5.659, 4.713, 18.577], [9.339, 1.804, 18.349], [7.57, 1.469, 21.018], [5.827, 9.302, 22.119], [4.346, 3.52, 17.944], [6.148, 1.57, 11.025], [5.822, 0.06, 20.537], [7.565, 5.345, 22.496], [7.574, 6.72, 21.023], [4.071, 0.093, 22.492], [2.315, 2.581, 20.739], [9.323, 0.06, 20.532], [2.31, 5.308, 20.541], [1.971, 9.832, 14.261], [7.377, 1.698, 18.855], [4.736, 6.462, 18.455], [2.043, 8.874, 17.619], [0.568, 5.342, 22.501], [2.326, 9.302, 22.124], [7.531, 6.631, 18.943], [9.316, 2.587, 20.73], [1.315, 3.129, 15.074], [2.576, 0.754, 16.432], [4.714, 8.788, 14.496], [7.604, 5.294, 15.334], [10.09, 3.7, 12.493], [4.001, 6.669, 14.014], [3.041, 3.623, 16.35], [8.36, 10.33, 11.866], [2.067, 1.701, 12.34], [0.344, 5.484, 14.14]]}, "notes_on_the_results": {"known_limit": "Where our DFT code holds a lanthanide's 4f shell in the core, it uses pslibrary's PAW files with an added f projector. That projector was set by agreement with VASP, so a repeat in VASP isn't wholly independent. "}, "run_times": ["melt and quench of 2 cells with the learned potential PET-MAD, 64 runs (154 atoms): 1,906 to 5,126 s each on 4 vCPUs (AMD EPYC, Intel Xeon).", "r²SCAN relaxation in our DFT code, 128 runs (154 atoms): 114 to 823 s each on 16 vCPUs (AMD EPYC, Intel Xeon).", "HSE06 single point in our DFT code, 4 runs (154 atoms): 477 to 564 s each on 16 vCPUs (AMD EPYC)."]}